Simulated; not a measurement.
{"formula": "C8H10BaN4O8", "space_group": "P-1", "property": "refractive index and optical absorption", "method": {"name": "r²SCAN+rVV10 by independent particles, moved to HSE06's gap, without excitons, local fields, phonons or spin–orbit coupling", "program": "dft", "known_error": "In our tests on 54 crystals with direct gaps over 1.2 eV, it missed the refractive index measured below the gap by 3% on average, while Abbe numbers were about a quarter too high, and absorption near the edge was often only half the measured."}, "notes": ["Local fields, which are strong in a molecule or a molecular ion, would lower the index most along its bonds, and can halve the birefringence, though they hardly changed a carbonate's.", "Coordinates of k are in the reciprocal axes of the conventional cell.", "The remaining notes are on the crystal's structure and ground state.", "The gap in r²SCAN+rVV10 is typically 20 to 30% too narrow, by our tests."], "structure": {"cell": {"a": 7.329, "b": 9.653, "c": 9.749, "alpha": 64.34, "beta": 71.92, "gamma": 81.04}, "sites": [["Ba", "2i", 0.2135, 0.385, 0.1118], ["C", "2i", 0.1069, 0.3017, 0.7932], ["C", "2i", 0.0971, 0.2745, 0.559], ["C", "2i", 0.149, 0.1189, 0.628], ["C", "2i", 0.187, 0.0568, 0.7746], ["C", "2i", 0.3056, 0.9397, 0.2011], ["C", "2i", 0.3398, 0.8783, 0.35], ["C", "2i", 0.3952, 0.7248, 0.4195], ["C", "2i", 0.3923, 0.6902, 0.1883], ["O", "2i", 0.0828, 0.3822, 0.8687], ["O", "2i", 0.0649, 0.3451, 0.4252], ["O", "2i", 0.1648, 0.663, 0.8315], ["O", "2i", 0.2417, 0.9191, 0.8466], ["O", "2i", 0.2546, 0.0765, 0.1273], ["O", "2i", 0.4273, 0.6577, 0.5547], ["O", "2i", 0.4356, 0.2052, 0.2996], ["O", "2i", 0.4221, 0.6077, 0.1132], ["N", "2i", 0.0784, 0.3595, 0.6475], ["N", "2i", 0.1638, 0.1523, 0.8519], ["N", "2i", 0.3309, 0.8386, 0.1279], ["N", "2i", 0.4201, 0.636, 0.334], ["H", "2i", 0.0327, 0.4741, 0.6066], ["H", "2i", 0.1933, 0.1116, 0.9608], ["H", "2i", 0.1876, 0.7601, 0.8328], ["H", "2i", 0.1615, 0.0476, 0.5656], ["H", "2i", 0.2475, 0.6612, 0.732], ["H", "2i", 0.3255, 0.9522, 0.4099], ["H", "2i", 0.3039, 0.8765, 0.0188], ["H", "2i", 0.4535, 0.8483, 0.7439], ["H", "2i", 0.4722, 0.5236, 0.38], ["H", "2i", 0.477, 0.2419, 0.3639]], "relaxed_in": "r²SCAN+rVV10", "starting_structure": "a measured one from the Crystallography Open Database"}, "values": {"refractive_index_at_long_wavelengths": 1.74, "electronic_permittivity": 3.04, "refractive_index_at_589_nm": 1.78, "refractive_index_at_589_nm_by_polarisation": {"at 27° from a": 1.51, "at 29° from b": 1.83, "at 53° from c": 1.98}, "birefringence_at_long_wavelengths": 0.417, "birefringence_at_589_nm": 0.47, "abbe_number": 27, "onset_of_direct_absorption_at_1_per_μm_eV": 4.79, "onset_above_band_gap_eV": 0.01, "onset_of_direct_absorption_at_10_per_μm_eV": 4.82, "direct_absorption_at_589_nm_per_μm": 0, "efficiency_of_an_ideal_solar_cell_0.5_μm_thick_by_direct_absorption_percent": 0.0}, "ground_state": {"method": "r²SCAN+rVV10", "program": "dft", "energy_above_hull_meV_per_atom": 69, "magnetic_order": "none"}, "notes_on_the_results": {"notes": ["Every transition is moved up by 0.82 eV, which makes the least direct gap 4.79 eV, as in HSE06. That is also its band gap, to within 0.02 eV.", "The transition across r²SCAN+rVV10's least direct gap, at the zone-boundary point k = (0, 0.5, 0.5), is allowed: its Kane energy 2|p|²/m is 1.98 eV, as a mean over polarisations.", "Some polarisation reaches 1 per μm at 4.79 eV, and at 5.22 eV all of them do, a spread of 0.43 eV. The first polarisation lies at 57° from c and the last at 32° from b, 87° apart.", "Up to 12 eV, the mean ε₂, smoothed by 0.1 eV, has peaks of 4.3 at 5.3 eV and 4.0 at 7.3 eV.", "The onsets share the error of HSE06's gap. In our tests on crystals other than halides to which it gave 4 to 6 eV, HSE06 missed 14 measured band gaps by 0.4 eV on average, nearly always too narrow, and 28 edges of absorption by as much, either way."]}, "run_times": {"this_property": ["HSE06 single point with band energies (62 atoms, 12 k-points, bands at 7 k-points): 46 s on 16 vCPUs (AMD EPYC).", "r²SCAN+rVV10 single point with independent-particle optics (62 atoms, 36 k-points, 276 bands, k·p interpolation between the k-points): 74 s on 16 vCPUs (AMD EPYC).", "r²SCAN+rVV10 single point with independent-particle optics (62 atoms, 36 k-points, 1 k-point for the optics, 102 empty bands): 36 s on 16 vCPUs (AMD EPYC).", "Together these used 42 vCPU-minutes."]}}